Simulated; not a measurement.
{"formula": "CoTi6N4", "space_group": "Cmcm", "property": "relaxed structure and formation energy", "method": {"name": "r²SCAN", "program": "dft", "known_error": "On magnetic metals in our tests, it missed measured formation enthalpies by 0.08 eV per atom and volumes by 2% on average. Its competing phases and elements may have used any of our builds. Put on one zero, their energies agreed within 0.13 meV per atom in nine of ten, but about one magnetic run in fifty ended in another state."}, "notes": ["A learned potential took the relaxation's first steps, and DFT finished it. No distortion of lower symmetry was looked for, except any that an order of spins or orbitals brings, so the crystal may be unstable against one.", "The hull is built from a list of measured and predicted phases of these elements, in the same method. Most of those were relaxed by a learned potential and then loosely by DFT, which in a few left the potential's cell as it was.", "In our tests the cohesive energies of 22 transition metals missed by 0.4 eV per atom on average, and a compound carries its elements' errors in proportion.", "The states at the Fermi level are averaged over about 0.1 eV.", "A label such as Ti1 counts that element's sites, in the structure's order.", "Our list of phases has no other structure of this formula, so none was compared.", "r²SCAN can give a metal moments that are too large, or that the real one lacks, and can choose the wrong order."], "caution": "Some of these results are doubtful; see the notes after them.", "structure": {"cell": {"a": 2.998, "b": 10.122, "c": 15.763}, "sites": [["Co", "4c", 0, 0.1624, 0.25], ["Ti", "4a", 0, 0, 0], ["Ti", "4c", 0, 0.8453, 0.25], ["Ti", "8f", 0, 0.2762, 0.0802], ["Ti", "8f", 0, 0.4586, 0.6537], ["N", "8f", 0, 0.0925, 0.6214], ["N", "8f", 0, 0.3626, 0.54]], "relaxed_in": "r²SCAN", "before_relaxation": {"source": "a calculated one from the Alexandria database", "space_group": "Cmcm", "cell": {"a": 3.017, "b": 10.159, "c": 15.821}, "sites": [["Co", "4c", 0, 0.1617, 0.25], ["Ti", "4a", 0, 0, 0], ["Ti", "4c", 0, 0.8431, 0.25], ["Ti", "8f", 0, 0.2764, 0.0798], ["Ti", "8f", 0, 0.4589, 0.6534], ["N", "8f", 0, 0.0928, 0.622], ["N", "8f", 0, 0.3624, 0.5403]]}}, "values": {"formation_energy_eV_per_atom": -1.545, "energy_above_hull_meV_per_atom": 19, "cohesive_energy_eV_per_atom": 6.27, "band_gap_eV": 0.0, "states_at_fermi_level_per_eV_per_atom": 0.48, "unenhanced_sommerfeld_coefficient_mJ_per_K2_per_mol_of_atoms": 1.12, "density_g_per_cm3": 5.58, "volume_Å3_per_atom": 10.87, "magnetic_order": "ferromagnetic", "kind_of_order_is_decided_in_this_method": false, "net_moment_μB_per_formula_unit": 0.53, "dimensions_of_bonding": 3, "is_polar": false, "nearest_neighbours_Å": {"Ti–N": 2.04, "Co–Ti": 2.38}, "neighbours": {"Co": "8 Ti (2 at 2.38, 4 at 2.46 and 2 at 2.91 Å)", "Ti1": "6 N (2 at 2.13 and 4 at 2.14 Å) and 12 Ti (4 at 2.88, 6 at 3.00 and 2 at 3.07 Å) [TiN₆ octahedron]", "Ti2": "2 N at 2.12 Å (146° apart), 2 Co at 2.38 Å and 10 Ti (4 at 2.91, 2 at 3.00 and 4 at 3.15 Å)", "Ti3": "5 N (1 at 2.09, 2 at 2.11 and 2 at 2.15 Å), 1 Co at 2.91 Å and 12 Ti at 2.92 to 3.15 Å", "Ti4": "3 N (1 at 2.04 and 2 at 2.08 Å), 2 Co at 2.46 Å and 10 Ti at 2.88 to 3.04 Å", "N1 and N2": "6 Ti at 2.04 to 2.15 Å"}, "shortest_distances_of_other_pairs_Å": {"Co–Co": 3.0}, "lowest_mixture_of_other_formulas": [{"formula": "Ti6N5", "space_group": "C2/m", "share_of_atoms": 0.75, "formation_energy_eV_per_atom": -1.854, "structure_is_from": "Alexandria"}, {"formula": "TiCo", "space_group": "Pm-3m", "share_of_atoms": 0.182, "formation_energy_eV_per_atom": -0.408, "structure_is_from": "the Materials Project"}, {"formula": "Ti2N", "space_group": "P4_2/mnm", "share_of_atoms": 0.068, "formation_energy_eV_per_atom": -1.458, "structure_is_from": "the Materials Project"}], "energy_above_that_mixture_meV_per_atom": 19}, "notes_on_the_results": {"notes": ["Through its 2 to 6 N, each Ti shares edges with 0 to 12 Ti, and corners with 6 to 10 Ti (Ti–N–Ti 88 to 180°). That count leaves out Co.", "The formation energy is relative to ferromagnetic fcc Co (lower in r²SCAN than its usual form), ω-Ti (lower in r²SCAN than its usual form) and N₂ molecules.", "The relaxed crystal is itself among the listed phases, one from Alexandria.", "The magnetic order is undecided, since the lowest states are too close to rank with confidence."]}, "run_times": {"relaxation_and_ground_state": ["The learned potential PET-OMat, first guess at the structure, which DFT may not use (22 atoms): 15 s on 4 vCPUs (AMD EPYC).", "r²SCAN single point (22 atoms, 48 k-points, spin-polarised): 29 s on 4 vCPUs (AMD EPYC).", "r²SCAN single point, 22 runs: from 8 s (22 atoms, 216 k-points, light settings) to 7.0 min (88 atoms, 80 k-points, spin-polarised, light settings) on 16 vCPUs, summing to 29 min.", "r²SCAN relaxation, 2 runs (216 k-points, spin-polarised): 57 s (22 atoms, 8 steps) and 2.8 min (44 atoms, 4 steps) on 16 vCPUs (AMD EPYC).", "r²SCAN single point with band energies (22 atoms, 432 k-points, bands at 188 k-points, spin-polarised): 67 s on 16 vCPUs (AMD EPYC).", "Together these used 9.0 vCPU-hours."]}}